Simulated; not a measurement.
{"formula": "RbPd2Te3", "space_group": "R-3m", "property": "band gap under pressure", "method": {"name": "r²SCAN+rVV10, from cells of slightly less and more volume with the shape and atoms relaxed, at 0 K", "program": "dft", "known_error": "In our tests of r²SCAN on nine mostly stiff crystals without moments, the gap's dE/d ln V was on average 1.0 eV from the measured one and its dE/dP 7 meV per GPa, though a soft crystal's error per GPa can be many times that."}, "notes": ["The remaining notes are on the crystal's structure and ground state.", "The ground state's two gaps alone don't show whether spin–orbit coupling has inverted the bands.", "Without spin–orbit coupling, a narrow gap in r²SCAN+rVV10 of a compound of Sb, Te, Hg or Tl can be too wide as well as too narrow.", "With spin–orbit coupling a gap in r²SCAN+rVV10 is usually too narrow, unless the bands are inverted, so it needn't be nearer the real one than the gap without."], "caution": "Some of these results are doubtful; see the notes after them.", "structure": {"cell": {"a": 7.913, "c": 20.234}, "sites": [["Rb", "6c", 0, 0, 0.2082], ["Pd", "3a", 0, 0, 0], ["Pd", "9e", 0.5, 0, 0], ["Te", "18h", 0.1622, 0.8378, 0.6005]], "relaxed_in": "r²SCAN+rVV10", "starting_structure": "a calculated one from the Alexandria database"}, "values": {"gap_slope_with_pressure_meV_per_GPa": -89.7, "gap_slope_with_log_volume_eV": 2.06, "least_direct_gap_slope_with_log_volume_eV": 2.22, "hydrostatic_bulk_modulus_GPa": 22.9}, "ground_state": {"method": "r²SCAN+rVV10", "program": "dft", "energy_above_hull_meV_per_atom": 9, "band_gap_eV": 0.32, "band_gap_with_spin_orbit_eV": 0.19, "magnetic_order": "none"}, "notes_on_the_results": {"notes": ["With 1% less and more volume (steps of 0.01 in ln V), and the shape and atoms relaxed, the pressure changes by +0.24 and −0.22 GPa, which is a bulk modulus of 22.9 GPa. Each 1% of volume changes a by 0.13% and c by 0.75%.", "The r²SCAN+rVV10 gap changes by −21 meV when squeezed and by +20 meV when stretched, so dE/d ln V is 2.06 eV and dE/dP is −89.7 meV per GPa.", "The least direct gap changes by −22 meV when squeezed and by +22 meV when stretched, so its dE/d ln V is 2.22 eV and its dE/dP is −97.1 meV per GPa.", "Spin–orbit coupling may invert the bands, and these values, which leave it out, could then be far off."]}, "run_times": {"this_property": ["r²SCAN+rVV10 relaxation in a fixed cell, 5 runs (12 atoms, 5×5×5 k-mesh): from 11 s (1 step) to 27 s (4 steps) on 16 vCPUs (Intel Xeon), summing to 90 s.", "r²SCAN+rVV10 single point with band energies, 3 runs (12 atoms, 4×4×4 k-mesh, bands at 16 k-points): 21 s each on 4 vCPUs (Intel Xeon), summing to 63 s.", "Together these used 28 vCPU-minutes."]}}